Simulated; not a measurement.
{"formula": "TiTa5C6", "space_group": "C2/m", "property": "plasma frequency and Fermi velocity", "method": {"name": "r²SCAN", "program": "The DFT code and BoltzTraP2 26.3.1", "known_error": "In our tests on 28 metals, its plasma frequencies missed the measured ones by 13% in the median and were mostly too high, most of all in the magnets Fe and FeSn, at 1.7 and 2.6 times the measured."}, "notes": ["BoltzTraP2 interpolated the bands from 9462 irreducible k-points. The sums over the Fermi surface are at 300 K, without spin–orbit coupling. The plasma frequency is Drude's, unscreened. All electrons are taken to have one mean free path λ, which isn't calculated. Correlations that make electrons heavier are left out."], "values": {"plasma_frequency_eV": 7.09, "rms_fermi_velocity_1e5_m_per_s": 8.4, "resistivity_times_mean_free_path_1e-16_ohm_m2": 8.48, "lowest_plasma_frequency_eV": 6.82, "highest_plasma_frequency_eV": 7.25, "resistivity_times_mean_free_path_along_best_axis_1e-16_ohm_m2": 8.11, "resistivity_times_mean_free_path_along_worst_axis_1e-16_ohm_m2": 9.04}, "structure": {"cell": {"a": 5.44, "b": 9.424, "c": 5.439, "beta": 109.46}, "sites": [["Ti", "2a", 0, 0, 0], ["Ta", "2d", 0, 0.5, 0.5], ["Ta", "4g", 0, 0.3334, 0], ["Ta", "4h", 0, 0.1647, 0.5], ["C", "4i", 0.2482, 0, 0.7523], ["C", "8j", 0.2485, 0.1656, 0.2491]], "relaxed_in": "r²SCAN", "starting_structure": "a calculated one from the Alexandria database"}, "ground_state": {"method": "r²SCAN", "program": "dft", "energy_above_hull_meV_per_atom": 0, "magnetic_order": "none"}, "notes_on_the_results": {"notes": ["The plasma frequency is 7.25 eV at 6° from [101], 7.20 along b and 6.82 at 6° from [10−1], with a root mean square of 7.09. On their own k-mesh, these sums have 0.30 states per eV and atom at the Fermi level.", "The resistivity times λ is 8.11 × 10⁻¹⁶ Ω m² at 4° from [101], 8.36 along b and 9.04 at 4° from [10−1], with a harmonic mean of 8.48."]}, "run_times": {"this_property": ["r²SCAN single point with band energies, 16 runs (12 atoms, 7×7×7 k-mesh): from 11 s (bands at 165 k-points) to 34 s (bands at 1,577 k-points) on 16 vCPUs (AMD EPYC), summing to 5.6 min.", "BoltzTraP2, band interpolation and Boltzmann transport, 3 runs (12 atoms, 6 bands): from 12 s (476 irreducible k-points) to 16 s (1,241 irreducible k-points) on 4 vCPUs (AMD EPYC), summing to 42 s.", "BoltzTraP2, band interpolation and Boltzmann transport, 2 runs (12 atoms, 6 bands): 40 s (3,757 irreducible k-points) and 4.2 min (9,462 irreducible k-points) on 32 vCPUs (AMD EPYC).", "Together these used 4.1 vCPU-hours."]}}